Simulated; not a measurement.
{"formula": "InGeTaS5", "space_group": "P-1", "property": "electric field gradients and quadrupole couplings", "method": {"name": "r²SCAN", "program": "dft", "known_error": "In our tests on 74 crystals, 83 quadrupole couplings of various elements lay typically 10% from the measured ones, and within 25% four times in five, though small ones can be far off."}, "notes": ["The gradients are for atoms at rest. Vzz is the tensor's principal value of largest size. A coupling is the size of eQVzz/h, for the isotope's tabulated quadrupole moment Q (Stone, IAEA, INDC(NDS)-0833, 2021). A site's number counts its element's sites in the structure's order.", "Spin–orbit coupling is left out, which can move the gradients at and beside In and Ta. In our tests it moved some heavy elements' by next to nothing, and Bi's in Bi₂Se₃ by over half."], "caution": "Some of these results are doubtful; see the notes after them.", "values": {"sites": {"In": {"Vzz_1e21_V_per_m2": -5.27, "asymmetry": 0.73, "Vzz_axis": "at 28° to its shortest bond (to S)", "isotope": "115In", "quadrupole_coupling_size_MHz": 98.4, "highest_NQR_line_MHz": 15.7}, "Ge": {"Vzz_1e21_V_per_m2": 4.09, "asymmetry": 0.27, "isotope": "73Ge", "quadrupole_coupling_size_MHz": 19.4, "highest_NQR_line_MHz": 3.21}, "Ta": {"Vzz_1e21_V_per_m2": 6.84, "asymmetry": 0.41, "isotope": "181Ta", "quadrupole_coupling_size_MHz": 524, "highest_NQR_line_MHz": 110}, "S1": {"Vzz_1e21_V_per_m2": -14.9, "asymmetry": 0.68, "isotope": "33S", "quadrupole_coupling_size_MHz": 25.0, "highest_NQR_line_MHz": 13.4}, "S2": {"Vzz_1e21_V_per_m2": -3.08, "asymmetry": 0.3, "isotope": "33S", "quadrupole_coupling_size_MHz": 5.17, "highest_NQR_line_MHz": 2.62}, "S3": {"Vzz_1e21_V_per_m2": -3.8, "asymmetry": 0.84, "isotope": "33S", "quadrupole_coupling_size_MHz": 6.37, "highest_NQR_line_MHz": 3.54}, "S4": {"Vzz_1e21_V_per_m2": 12.8, "asymmetry": 0.05, "isotope": "33S", "quadrupole_coupling_size_MHz": 21.4, "highest_NQR_line_MHz": 10.7}, "S5": {"Vzz_1e21_V_per_m2": 12.5, "asymmetry": 0.2, "isotope": "33S", "quadrupole_coupling_size_MHz": 20.9, "highest_NQR_line_MHz": 10.5}}}, "structure": {"cell": {"a": 6.913, "b": 6.981, "c": 8.851, "alpha": 79.92, "beta": 73.06, "gamma": 76.56}, "sites": [["In", "2i", -0.0186, 0.4563, 0.2108], ["Ge", "2i", 0.2065, 0.9798, 0.8817], ["Ta", "2i", 0.4765, 0.7614, 0.4977], ["S", "2i", 0.1146, 0.9399, 0.1496], ["S", "2i", 0.2485, 0.0635, 0.4978], ["S", "2i", 0.2588, 0.5596, 0.4692], ["S", "2i", 0.3797, 0.2238, 0.7979], ["S", "2i", 0.3863, 0.6973, 0.7942]], "relaxed_in": "r²SCAN", "starting_structure": "a calculated one from the Open Quantum Materials Database"}, "ground_state": {"method": "r²SCAN", "program": "dft", "energy_above_hull_meV_per_atom": 97, "magnetic_order": "none"}, "notes_on_the_results": {"notes": ["By Löwdin's projections, In's p orbital along the axis of Vzz holds 0.37 electrons, and the two across it 0.31 each on average. These counts move charge from anions to cations, so they compare only between sites with like neighbours, and to about 0.03 electron. In our tests an imbalance of under 0.2 electron followed the gradient poorly.", "Where the asymmetry is near 1, Vzz's sign and axis say little.", "The remaining notes are on the crystal's structure and ground state.", "The crystal's relaxation moved far from the starting structure.", "In r²SCAN, a gap as narrow as this crystal's is often half the real one, or less."]}, "run_times": {"this_property": ["r²SCAN single point with electric field gradients (16 atoms, 120 k-points): 13 s on 16 vCPUs (AMD EPYC).", "r²SCAN single point (16 atoms, 120 k-points): 11 s on 16 vCPUs (AMD EPYC).", "Together these used 6.4 vCPU-minutes."]}}